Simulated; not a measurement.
{"formula": "BaLaCuSeS2", "space_group": "Cmcm", "property": "dielectric response", "method": {"name": "r²SCAN perturbation theory for the field, and r²SCAN+rVV10 finite displacements for the vibrations, at 0 K", "program": "dft", "known_error": "In our tests against measurements, in r²SCAN, electronic permittivities over 5, in transition metals' compounds, were typically 16% too high (12 crystals), and static ones under 20 in those compounds were 13% off (10, mostly measured at room temperature)."}, "notes": ["Our six compounds of Cu had electronic permittivities 15 to 38% too high.", "The indices and the reflectance, at normal incidence, hold well below the gap and above the vibrations, and the polarisability is by Clausius and Mossotti's relation. A single permittivity is a mean over directions, and the single index and the reflectance follow from the mean electronic permittivity. The principal indices are listed lowest first, and the birefringence is their spread.", "Tensors have x along a and y in the plane of a and b, and a Born tensor is that of the atom at its site's listed position, with a row for each direction of the field.", "The listed frequencies are harmonic, at Γ and transverse, with each degenerate set given once. Stability away from Γ wasn't calculated.", "The remaining notes are on the crystal's structure and ground state.", "r²SCAN+rVV10 puts Cu's and Ag's filled d levels too high, so such a compound's gap is typically 0.6 to 1.1 eV too narrow, and can close."], "values": {"static_permittivity": 13.6, "electronic_permittivity": 6.01, "ionic_permittivity": 7.58, "refractive_index": 2.45, "principal_refractive_indices": [2.322, 2.504, 2.524], "birefringence": 0.202, "reflectance_below_the_gap": 0.177, "electronic_polarisability_Å3_per_formula_unit": 23.5, "static_permittivity_tensor": [[14.2, 0, 0], [0, 11.1, 0], [0, 0, 15.5]], "electronic_permittivity_tensor": [[6.37, 0, 0], [0, 5.39, 0], [0, 0, 6.27]], "born_charges_e": [{"site": "Ba", "mean": 2.86, "tensor": [[2.83, 0, 0], [0, 3.51, 0], [0, 0, 2.24]]}, {"site": "La", "mean": 3.88, "tensor": [[4.4, 0, 0], [0, 2.33, 0.23], [0, 0.63, 4.92]]}, {"site": "Cu", "mean": 0.38, "tensor": [[0.59, 0, 0], [0, 0.37, 0], [0, 0, 0.18]]}, {"site": "Se", "mean": -2.32, "tensor": [[-2.09, 0, 0], [0, -1.92, 0], [0, 0, -2.94]]}, {"site": "S", "mean": -2.4, "tensor": [[-2.86, 0, 0], [0, -2.15, 0.35], [0, 0.57, -2.2]]}], "infrared_active_frequencies_cm-1": [44, 79, 90, 96, 96, 112, 117, 133, 135, 170, 184, 197, 202, 236, 236, 265], "permittivity_that_each_adds": [0.68, 0.12, 0.02, 0.72, 0.52, 0.1, 0.61, 0.0, 0.77, 0.27, 0.99, 1.69, 0.59, 0.01, 0.43, 0.06], "other_optical_frequencies_cm-1": [57, 58, 63, 66, 88, 104, 109, 134, 156, 179, 192, 209, 212, 235, 248, 251, 258], "highest_polar_longitudinal_frequency_cm-1": 283}, "structure": {"cell": {"a": 4.173, "b": 13.638, "c": 11.053}, "sites": [["Ba", "4c", 0, 0.2444, 0.25], ["La", "4a", 0, 0, 0], ["Cu", "4c", 0, 0.5321, 0.25], ["Se", "4c", 0, 0.9252, 0.25], ["S", "8f", 0, 0.3683, 0.5791]], "relaxed_in": "r²SCAN+rVV10", "starting_structure": "a calculated one from the Open Quantum Materials Database"}, "ground_state": {"method": "r²SCAN+rVV10", "program": "dft", "energy_above_hull_meV_per_atom": 27, "magnetic_order": "none"}, "notes_on_the_results": {"notes": ["Of the 7.58 that the ions add to the mean permittivity, 1.69 comes from the vibration at 197 cm⁻¹ (kinetic energy 83% S and 13% La), 0.99 from that at 184 cm⁻¹ (61% Se and 33% La) and 0.77 from that at 135 cm⁻¹ (76% Se and 15% Cu). The lowest vibration that adds 0.1 or more is at 44 cm⁻¹ (39% Ba, 37% La and 12% Se), and adds 0.68. The polar vibrations' mean frequency, weighted by what each adds and taken over inverse squares, is 104 cm⁻¹.", "The lowest optical vibration's kinetic energy is 39% Ba, 37% La and 12% Se, and the highest one's 84% S and 12% La.", "The structure's symmetry forbids piezoelectricity."]}, "run_times": {"this_property": ["r²SCAN+rVV10 finite-difference Γ-point phonons with their ground state (12 atoms, 81 k-points): 1.7 min on 16 vCPUs (AMD EPYC).", "r²SCAN DFPT permittivity and Born charges with their ground state (12 atoms, 81 k-points, further k-points of its own for the field's response): 33 s on 16 vCPUs (AMD EPYC).", "Together these used 36 vCPU-minutes."]}}